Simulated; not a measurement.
{"formula": "LaYS3", "space_group": "Pnma", "property": "infrared spectrum", "method": {"name": "r²SCAN, from the harmonic vibrations at Γ and the Born charges", "program": "dft", "known_error": "In our tests of r²SCAN on 200 measured infrared and Raman lines of 41 crystals, half of the frequencies were within 1.6% and nine in ten within 7%, soft ones worst, but no intensity was compared with a measurement."}, "notes": ["By symmetry, the optical modes are 10Ag + 5B1g + 10B2g + 5B3g, seen in Raman spectra alone; 9B1u + 4B2u + 9B3u, seen in infrared spectra alone; and 5Au, seen in neither.", "Only a few kinds of bond are examined in naming a mode's motion, so it may also stretch others.", "The lines are at their harmonic, transverse frequencies. Stability away from Γ wasn't calculated. Intensities are areas, averaged over directions and for a mole of the formula as it's written. A relative one has the largest as 100, and is null where symmetry forbids the line. Brackets give the direction of the field that is absorbed. Only the main shares of the kinetic energy are given.", "The remaining notes are on the crystal's structure and ground state.", "The gap in r²SCAN is typically 20 to 30% too narrow, by our tests."], "caution": "The crystal's structure or ground state is in some doubt; see the notes after the results.", "values": {"infrared_active_lines": 22, "strongest_line_cm-1": 210, "its_intensity_km_per_mol": 937, "total_intensity_km_per_mol": 2862, "highest_polar_longitudinal_frequency_cm-1": 333, "lines": [{"frequency_cm-1": 52, "symmetry": "Ag", "relative_intensity": null, "raman_active": true, "kinetic_energy": "La 80%"}, {"frequency_cm-1": 59, "symmetry": "B1g", "relative_intensity": null, "raman_active": true, "kinetic_energy": "La 81%, S 17%"}, {"frequency_cm-1": 62, "symmetry": "Au", "relative_intensity": null, "raman_active": false, "kinetic_energy": "Y 57%, S 30%"}, {"frequency_cm-1": 64, "symmetry": "B1u (∥ c)", "relative_intensity": 0, "raman_active": false, "kinetic_energy": "Y 67%, S 30%"}, {"frequency_cm-1": 80, "symmetry": "B3u (∥ a)", "relative_intensity": 1, "raman_active": false, "kinetic_energy": "La 49%, Y 33%, S 18%"}, {"frequency_cm-1": 84, "symmetry": "Ag", "relative_intensity": null, "raman_active": true, "kinetic_energy": "La 71%, Y 23%"}, {"frequency_cm-1": 88, "symmetry": "B2g", "relative_intensity": null, "raman_active": true, "kinetic_energy": "La 76%, S 16%"}, {"frequency_cm-1": 90, "symmetry": "B2u (∥ b)", "relative_intensity": 0, "raman_active": false, "kinetic_energy": "Y 44%, La 41%"}, {"frequency_cm-1": 93, "symmetry": "B3g", "relative_intensity": null, "raman_active": true, "kinetic_energy": "La 87%"}, {"frequency_cm-1": 97, "symmetry": "Au", "relative_intensity": null, "raman_active": false, "kinetic_energy": "La 82%"}, {"frequency_cm-1": 99, "symmetry": "B3u (∥ a)", "relative_intensity": 0, "raman_active": false, "kinetic_energy": "La 54%, Y 32%"}, {"frequency_cm-1": 104, "symmetry": "B2g", "relative_intensity": null, "raman_active": true, "kinetic_energy": "Y 66%, La 20%"}, {"frequency_cm-1": 105, "symmetry": "B1g", "relative_intensity": null, "raman_active": true, "kinetic_energy": "Y 83%"}, {"frequency_cm-1": 107, "symmetry": "B3g", "relative_intensity": null, "raman_active": true, "kinetic_energy": "Y 79%"}, {"frequency_cm-1": 122, "symmetry": "Ag", "relative_intensity": null, "raman_active": true, "kinetic_energy": "Y 76%, S 16%"}, {"frequency_cm-1": 129, "symmetry": "B1u (∥ c)", "relative_intensity": 27, "raman_active": false, "kinetic_energy": "La 49%, S 42%", "motion": "stretches La–S"}, {"frequency_cm-1": 133, "symmetry": "B3u (∥ a)", "relative_intensity": 2, "raman_active": false, "kinetic_energy": "Y 42%, La 32%, S 26%"}, {"frequency_cm-1": 152, "symmetry": "B1u (∥ c)", "relative_intensity": 5, "raman_active": false, "kinetic_energy": "S 47%, La 43%", "motion": "stretches Y–S and La–S"}, {"frequency_cm-1": 152, "symmetry": "B2g", "relative_intensity": null, "raman_active": true, "kinetic_energy": "Y 76%, S 18%"}, {"frequency_cm-1": 154, "symmetry": "B3u (∥ a)", "relative_intensity": 25, "raman_active": false, "kinetic_energy": "S 73%, Y 18%", "motion": "stretches Y–S"}, {"frequency_cm-1": 156, "symmetry": "B1u (∥ c)", "relative_intensity": 0, "raman_active": false, "kinetic_energy": "S 60%, La 31%"}, {"frequency_cm-1": 161, "symmetry": "B2g", "relative_intensity": null, "raman_active": true, "kinetic_energy": "La 76%"}, {"frequency_cm-1": 161, "symmetry": "Ag", "relative_intensity": null, "raman_active": true, "kinetic_energy": "Y 43%, S 38%, La 19%"}, {"frequency_cm-1": 182, "symmetry": "B2g", "relative_intensity": null, "raman_active": true, "kinetic_energy": "S 89%", "motion": "stretches Y–S"}, {"frequency_cm-1": 184, "symmetry": "B1u (∥ c)", "relative_intensity": 0, "raman_active": false, "kinetic_energy": "S 43%, Y 29%, La 28%", "motion": "stretches Y–S and La–S"}, {"frequency_cm-1": 185, "symmetry": "B3u (∥ a)", "relative_intensity": 35, "raman_active": false, "kinetic_energy": "S 85%", "motion": "stretches La–S and Y–S"}, {"frequency_cm-1": 188, "symmetry": "Ag", "relative_intensity": null, "raman_active": true, "kinetic_energy": "S 70%, Y 17%"}, {"frequency_cm-1": 199, "symmetry": "B3u (∥ a)", "relative_intensity": 17, "raman_active": false, "kinetic_energy": "S 92%", "motion": "stretches Y–S and La–S"}, {"frequency_cm-1": 201, "symmetry": "B2u (∥ b)", "relative_intensity": 0, "raman_active": false, "kinetic_energy": "S 95%", "motion": "stretches La–S"}, {"frequency_cm-1": 203, "symmetry": "Au", "relative_intensity": null, "raman_active": false, "kinetic_energy": "S 78%, Y 18%", "motion": "stretches Y–S and La–S"}, {"frequency_cm-1": 205, "symmetry": "Ag", "relative_intensity": null, "raman_active": true, "kinetic_energy": "S 78%, Y 21%", "motion": "stretches Y–S"}, {"frequency_cm-1": 210, "symmetry": "B1g", "relative_intensity": null, "raman_active": true, "kinetic_energy": "S 80%", "motion": "stretches La–S"}, {"frequency_cm-1": 210, "symmetry": "B2u (∥ b)", "relative_intensity": 100, "raman_active": false, "kinetic_energy": "S 67%, Y 26%", "motion": "stretches Y–S"}, {"frequency_cm-1": 212, "symmetry": "B2g", "relative_intensity": null, "raman_active": true, "kinetic_energy": "S 93%", "motion": "stretches La–S and Y–S"}, {"frequency_cm-1": 218, "symmetry": "B3g", "relative_intensity": null, "raman_active": true, "kinetic_energy": "S 98%", "motion": "stretches La–S"}, {"frequency_cm-1": 219, "symmetry": "Au", "relative_intensity": null, "raman_active": false, "kinetic_energy": "S 89%", "motion": "stretches Y–S"}, {"frequency_cm-1": 219, "symmetry": "Ag", "relative_intensity": null, "raman_active": true, "kinetic_energy": "S 92%", "motion": "stretches La–S"}, {"frequency_cm-1": 220, "symmetry": "B1u (∥ c)", "relative_intensity": 63, "raman_active": false, "kinetic_energy": "S 63%, Y 36%", "motion": "stretches Y–S"}, {"frequency_cm-1": 223, "symmetry": "B3g", "relative_intensity": null, "raman_active": true, "kinetic_energy": "S 91%", "motion": "stretches Y–S"}, {"frequency_cm-1": 224, "symmetry": "Au", "relative_intensity": null, "raman_active": false, "kinetic_energy": "S 99%", "motion": "stretches La–S"}, {"frequency_cm-1": 228, "symmetry": "B1g", "relative_intensity": null, "raman_active": true, "kinetic_energy": "S 96%", "motion": "stretches Y–S and La–S"}, {"frequency_cm-1": 230, "symmetry": "B2u (∥ b)", "relative_intensity": 12, "raman_active": false, "kinetic_energy": "S 93%", "motion": "stretches La–S"}, {"frequency_cm-1": 230, "symmetry": "Ag", "relative_intensity": null, "raman_active": true, "kinetic_energy": "S 95%", "motion": "stretches Y–S and La–S"}, {"frequency_cm-1": 237, "symmetry": "B1u (∥ c)", "relative_intensity": 4, "raman_active": false, "kinetic_energy": "S 91%", "motion": "stretches Y–S and La–S"}, {"frequency_cm-1": 240, "symmetry": "B2g", "relative_intensity": null, "raman_active": true, "kinetic_energy": "S 85%", "motion": "stretches Y–S"}, {"frequency_cm-1": 242, "symmetry": "B2g", "relative_intensity": null, "raman_active": true, "kinetic_energy": "S 91%", "motion": "stretches Y–S"}, {"frequency_cm-1": 244, "symmetry": "B1g", "relative_intensity": null, "raman_active": true, "kinetic_energy": "S 93%", "motion": "stretches Y–S and La–S"}, {"frequency_cm-1": 245, "symmetry": "B3g", "relative_intensity": null, "raman_active": true, "kinetic_energy": "S 95%", "motion": "stretches Y–S and La–S"}, {"frequency_cm-1": 252, "symmetry": "B3u (∥ a)", "relative_intensity": 2, "raman_active": false, "kinetic_energy": "S 95%", "motion": "stretches La–S"}, {"frequency_cm-1": 280, "symmetry": "Ag", "relative_intensity": null, "raman_active": true, "kinetic_energy": "S 92%", "motion": "stretches La–S"}, {"frequency_cm-1": 282, "symmetry": "B1u (∥ c)", "relative_intensity": 0, "raman_active": false, "kinetic_energy": "S 96%", "motion": "stretches La–S and Y–S"}, {"frequency_cm-1": 288, "symmetry": "Ag", "relative_intensity": null, "raman_active": true, "kinetic_energy": "S 97%", "motion": "stretches La–S"}, {"frequency_cm-1": 291, "symmetry": "B2g", "relative_intensity": null, "raman_active": true, "kinetic_energy": "S 87%", "motion": "stretches La–S"}, {"frequency_cm-1": 300, "symmetry": "B3u (∥ a)", "relative_intensity": 9, "raman_active": false, "kinetic_energy": "S 90%", "motion": "stretches Y–S and La–S"}, {"frequency_cm-1": 318, "symmetry": "B3u (∥ a)", "relative_intensity": 0, "raman_active": false, "kinetic_energy": "S 78%, Y 20%", "motion": "stretches Y–S and La–S"}, {"frequency_cm-1": 321, "symmetry": "B2g", "relative_intensity": null, "raman_active": true, "kinetic_energy": "S 95%", "motion": "stretches La–S"}, {"frequency_cm-1": 321, "symmetry": "B1u (∥ c)", "relative_intensity": 0, "raman_active": false, "kinetic_energy": "S 98%", "motion": "stretches La–S"}]}, "structure": {"cell": {"a": 7.493, "b": 4.056, "c": 15.453}, "sites": [["La", "4c", 0.1425, 0.25, 0.1999], ["Y", "4c", 0.2716, 0.25, 0.9565], ["S", "4c", 0.0127, 0.25, 0.3961], ["S", "4c", 0.1517, 0.25, 0.7851], ["S", "4c", 0.372, 0.25, 0.5599]], "relaxed_in": "r²SCAN", "starting_structure": "a calculated one from the Alexandria database"}, "ground_state": {"method": "r²SCAN", "program": "dft", "energy_above_hull_meV_per_atom": 8, "magnetic_order": "none"}, "notes_on_the_results": {"notes": ["The Born charges, as means over directions and each element's atoms, are 4.20 for La, 3.83 for Y and −2.68 for S. A line's dipole needn't follow from the mean Born charges, since their principal values run from −3.13 to −2.01 for S.", "The remaining notes are on the crystal's structure and ground state.", "The crystal lies 8 meV per atom above another structure of this formula, one from the Materials Project in space group P2_1/m."]}, "run_times": {"this_property": ["r²SCAN DFPT Γ-point phonons, permittivity and Born charges with their ground state (20 atoms, 60 k-points, further k-points of its own for the field's response): 2.6 min on 16 vCPUs (Intel Xeon)."]}}